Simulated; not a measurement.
{"formula": "W", "space_group": "Im-3m", "property": "dilute substitutional solute", "of": {"solute": "La"}, "method": {"name": "r²SCAN supercell, relaxed in a fixed cell and corrected for its strain", "program": "dft", "known_error": "In pure non-magnetic metals, plain r²SCAN missed 22 measured heats of solution by 0.13 eV on average and up to 0.5, 32 changes of volume by 0.6 Å³ and up to 3.8, with transition metals' the worst, and 18 bindings with a vacancy by 0.07 eV and up to 0.2, and all three heats at saturation were 0.3 to 0.7 eV too high."}, "notes": ["One atom of La took the place of one of W in a supercell of 54 atoms that repeats every 9.5 Å, and the atoms were relaxed in the fixed cell.", "No site between the atoms was calculated. Each relaxation kept its starting symmetry, so a lower form with less would have been missed. Zero-point motion and the entropy of vibrations are left out.", "The values leave out spin–orbit coupling."], "structure": {"cell": {"a": 3.169}, "sites": [["W", "2a", 0, 0, 0]], "relaxed_in": "r²SCAN", "starting_structure": "a measured one from the Crystallography Open Database"}, "values": {"replaces": "W", "heat_of_solution_from_its_element_eV": 4.55, "heat_of_solution_at_saturation_eV": 4.55, "change_of_volume_Å3_per_solute_atom": 7.5, "strongest_binding_with_a_neighbouring_vacancy_eV": 1.87}, "ground_state": {"method": "r²SCAN", "program": "dft", "energy_above_hull_meV_per_atom": 0, "magnetic_order": "none"}, "notes_on_the_results": {"notes": ["Its heat of solution is 4.55 eV, counted from double hcp La (space group P6_3/mmc). None of the compounds of La that were calculated would form first, so the heat at saturation is the same. The higher that is, the less dissolves.", "Relaxing moves the nearest atoms: 14 W by 0.06 Å outwards on average. By the cell's stress and the host's bulk modulus, each atom of La would swell the crystal by 7.5 Å³, or 47% of a mean atom's volume. For the fixed cell's strain, 0.04 eV has been taken off its energy there. No moment was put on the solute.", "Its binding energy with a vacancy of W at 2.74 Å is 1.87 eV, so they attract. There the La moves 1.36 Å towards the empty site, which is 49% of the way. With other neighbours it is 0.50 eV for W at 3.17 Å. Each is counted from the solute and the vacancy in cells of their own, with every cell corrected for its strain."]}, "run_times": {"this_property": ["Choice of a supercell: 3 s on 16 vCPUs (Intel Xeon).", "r²SCAN single point, 3 runs (1 atom, 24×24×24 k-mesh): 5 s each on 4 vCPUs (AMD EPYC), summing to 15 s.", "r²SCAN single point, 8 runs: from 22 s (54 atoms, 3×3×3 k-mesh, spin-polarised) to 2.5 min (53 atoms, 256 k-points) on 16 vCPUs (AMD EPYC), summing to 8.8 min.", "r²SCAN relaxation in a fixed cell, 8 runs (3×3×3 k-mesh): from 15 s (54 atoms, 4 steps) to 88 s (53 atoms, 9 steps) on 16 vCPUs (AMD EPYC), summing to 4.5 min.", "Together these used 3.6 vCPU-hours.", "Its runs, timed or not, include those on the perfect crystal, but not any shared ones behind its elements' energies and its competing phases."]}}